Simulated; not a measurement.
{"formula": "K2Pu2O7", "space_group": "P2_1/m", "property": "magnetic ground state among collinear orders", "method": {"name": "r²SCAN+U (U = 1 eV on Pu)", "program": "dft", "known_error": "Our tests don't give its error for the magnetic order of a compound of Np or Pu, and it can choose the wrong order, or give one to a crystal that really has none."}, "notes": ["The moments are spins alone, and a site's is that within a sphere whose radius is about 0.4 of its atom's shortest bond.", "A label such as Pu2 counts that element's sites, in the structure's order.", "The values with spin–orbit coupling rest on a further run, with no atom moved and the spins started along c. All the others leave it out. A small change in an actinide's spin doesn't show that the coupling matters little.", "The moments on plutonium are the spins alone, without the orbital moment, which opposes the spin and is usually as large or larger. The real moments on plutonium, and their order, may be quite different, or they may vanish."], "caution": "Some of these results are doubtful; see the notes after them.", "values": {"magnetic_order": "ferromagnetic", "kind_of_order_is_decided_in_this_method": false, "net_moment_μB_per_formula_unit": 4.0, "magnetisation_T": 0.26, "site_moments_μB": {"Pu2": 1.77, "Pu1": 1.77, "O3": -0.11, "O1": -0.11, "O5": -0.06, "O2": -0.03, "O4": -0.11}, "with_spin_orbit": {"sizes_of_spin_moments_μB": {"Pu": 1.6}, "net_spin_moment_μB_per_formula_unit": 3.7}, "without_it_on_the_same_k_points": {"sizes_of_spin_moments_μB": {"Pu": 1.77}, "net_spin_moment_μB_per_formula_unit": 4.0}, "list_of_orders": [{"order": "spins opposed in none of the Pu1–Pu2 pairs at 3.77 Å, none at 4.20 Å, all at 6.70 Å and all of the Pu2–Pu2 pairs at 6.87 Å", "energy_meV_per_magnetic_atom": -0.2}, {"order": "parallel spins", "energy_meV_per_magnetic_atom": 0}, {"order": "spins opposed in all of the Pu1–Pu2 pairs at 3.77 Å, none at 4.20 Å, all at 6.70 Å and none of the Pu2–Pu2 pairs at 6.87 Å", "energy_meV_per_magnetic_atom": 0.7}, {"order": "spins opposed in all of the Pu1–Pu2 pairs at 3.77 Å, all at 4.20 Å, all at 6.70 Å and none of the Pu2–Pu2 pairs at 6.87 Å", "energy_meV_per_magnetic_atom": 4.0}]}, "structure": {"cell": {"a": 6.869, "b": 7.894, "c": 6.911, "beta": 110.01}, "sites": [["K", "2a", 0, 0, 0], ["K", "2e", 0.0052, 0.25, 0.4639], ["Pu", "2d", 0.5, 0, 0.5], ["Pu", "2e", 0.4835, 0.25, 0.9585], ["O", "2e", 0.2039, 0.25, 0.8692], ["O", "2e", 0.4422, 0.25, 0.6036], ["O", "2e", 0.7636, 0.25, 0.0509], ["O", "4f", 0.2181, 0.5292, 0.4049], ["O", "4f", 0.4816, 0.0467, 0.1793]], "relaxed_in": "r²SCAN+U (U = 1 eV on Pu)", "starting_structure": "a guess, made by putting other elements into another crystal's structure, and relaxing or resizing it with learned potentials"}, "ground_state": {"method": "r²SCAN+U", "program": "dft", "energy_above_hull_meV_per_atom": 14}, "notes_on_the_results": {"notes": ["A second start reached a lower form with another magnetic state, so the kind of order isn't decided.", "By their coarse meshes of k-points, the list's energies can be several meV off.", "The crystal's relaxation began in space group P2_1 with 22 atoms in the primitive cell, and ended within 0.03 Å of the higher symmetry of space group P2_1/m.", "Started from a learned potential's guess instead, DFT relaxes the crystal into another form, with space group P2_1/m and 16.27 Å³ per atom, which is 16 meV per atom lower. That form is antiferromagnetic, with moments of up to 2.47 μB within atomic spheres.", "The crystal lies 14 meV per atom above another structure of this formula, one built by analogy with a form of K₂U₂O₇, in space group P-1.", "The magnetic order is undecided, since the lowest states are too close to rank with confidence. One of them has opposed spins and no net moment, and the values are for another. The pairs that O bridges at over 140° are Pu–O–Pu at 4.20 Å (143°).", "No state is clearly lower than this one, of those found from 15 collinear starts. The list's distances and energies, per Pu, are from rougher runs with fewer k-points, on the structure relaxed from parallel spins. With the two compared states relaxed and with the full k-points, the best other state lies 0.2 meV per Pu lower. That is so slight that parallel spins are shown by convention. In the rougher runs, an opposed order at +3.3 meV per Pu has a gap in r²SCAN+U that is 0.30 eV wider than parallel spins'. The list leaves out further states, from +0.8 up.", "The electrons with a U may settle in several states, and this is the lowest that a search found in this cell."]}}